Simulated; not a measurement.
{"formula": "BaHgF6", "space_group": "R-3m", "property": "magnetic ground state among collinear orders", "method": {"name": "r²SCAN", "program": "dft", "known_error": "On insulators without a U in our tests, it told rightly whether a magnet has a net moment or is an antiferromagnet in 124 of 135, missed measured ordered moments by 0.4 μB on average, and gave an order to 9 of 22 that really have none. Its competing phases and elements may have used any of our builds. Put on one zero, their energies agreed within 0.13 meV per atom in nine of ten, but about one magnetic run in fifty ended in another state."}, "notes": ["The moments are spins alone, and a site's is that within a sphere whose radius is about 0.4 of its atom's shortest bond.", "The values with spin–orbit coupling rest on a further run, with no atom moved and the spins started along c. All the others leave it out.", "The gap of a halide in r²SCAN is typically 25 to 35% too narrow, by our tests."], "caution": "Some of these results are doubtful; see the notes after them.", "structure": {"cell": {"a": 7.605, "c": 7.449}, "sites": [["Ba", "3a", 0, 0, 0], ["Hg", "3b", 0, 0, 0.5], ["F", "18h", 0.1196, 0.8804, 0.6817]], "relaxed_in": "r²SCAN", "starting_structure": "a calculated one from the Alexandria database"}, "values": {"magnetic_order": "antiferromagnetic", "kind_of_order_is_decided_in_this_method": true, "net_moment_μB_per_formula_unit": 0.0, "site_moments_μB": {"Hg": [0.55, -0.55], "F": [0.22, -0.22]}, "with_spin_orbit": {"sizes_of_spin_moments_μB": {"Hg": 0.55, "F": 0.21}}, "without_it_on_the_same_k_points": {"sizes_of_spin_moments_μB": {"Hg": 0.55, "F": 0.22}}, "list_of_orders": [{"order": "the ground state's order (spins opposed in half of the Hg–Hg pairs at 5.05 Å)", "energy_meV_per_magnetic_atom": -40}, {"order": "spins opposed in 1/3 of the Hg–Hg pairs at 5.05 Å", "energy_meV_per_magnetic_atom": -27}, {"order": "spins opposed in 2/3 of the Hg–Hg pairs at 5.05 Å", "energy_meV_per_magnetic_atom": -26}, {"order": "parallel spins", "energy_meV_per_magnetic_atom": 0}, {"order": "spins opposed in all of the Hg–Hg pairs at 5.05 Å", "energy_meV_per_magnetic_atom": 0.4}]}, "ground_state": {"method": "r²SCAN", "program": "dft", "energy_above_hull_meV_per_atom": 0}, "notes_on_the_results": {"notes": ["By their coarse meshes of k-points, the list's energies can be several meV off.", "Spins are opposed in half of the Hg–Hg pairs at 5.04 Å and in all at 6.63 Å. The spins form (001) layers 2.5 Å apart, two up and two down.", "This is the lowest state found from six collinear starts. The list's distances and energies, per Hg, are from rougher runs with fewer k-points, on the structure relaxed from parallel spins. With the two compared states relaxed and with the full k-points, this state lies 43 meV per Hg below parallel spins. The list leaves out the state without moments, which lies at +335."]}}